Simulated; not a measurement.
{"formula": "Pd5AgP", "space_group": "P4/mmm", "property": "pair of antisites", "of": {"defect": "Ag and Pd on each other's sites", "charge": 0}, "method": {"name": "r²SCAN supercell, relaxed in a fixed cell", "program": "dft", "known_error": "It wasn't checked against measurement; in our tests larger cells changed it by up to 0.52 eV, and may change it by more where the two atoms aren't neighbours or leave their sites."}, "notes": ["Two nearby atoms of unlike elements, from among Ag and Pd, were exchanged in a supercell of 56 atoms that repeats every 10.5 Å, and all atoms were relaxed in the fixed cell.", "An element's sites are numbered in the order in which the structure lists them."], "values": {"energy_to_exchange_two_nearby_atoms_eV": 0.09}, "structure": {"cell": {"a": 3.931, "c": 6.917}, "sites": [["Pd", "1a", 0, 0, 0], ["Pd", "4i", 0, 0.5, 0.2992], ["Ag", "1c", 0.5, 0.5, 0], ["P", "1b", 0, 0, 0.5]], "relaxed_in": "r²SCAN", "starting_structure": "a calculated one from the Materials Project"}, "ground_state": {"method": "r²SCAN", "program": "dft", "energy_above_hull_meV_per_atom": 6, "magnetic_order": "none"}, "notes_on_the_results": {"notes": ["The cheapest pair is Ag–Pd1 (2.78 Å), whose exchange takes 0.09 eV.", "The mean distance to the atoms that were nearest to each site goes from 2.83 to 2.81 Å with Pd on Ag's site (1 Ag and 11 Pd) and from 2.83 to 2.84 Å with Ag on Pd1's site (9 Pd and 3 Ag).", "A learned potential (PET-OMat) gave DFT its first guesses, and found no other low minimum by pushing the atoms around this pair, leaving aside any in which it goes back. Also relaxed: Ag–Pd2 (2.85 Å), 0.52 eV higher. That comparison is only on the relaxation's coarser k-points."]}, "run_times": {"this_property": ["The learned potential PET-OMat, relaxations of a supercell with an antisite pair (56 atoms, 2 defect positions): 23 s on 16 vCPUs (AMD EPYC).", "r²SCAN relaxation in a fixed cell, 3 runs (56 atoms, 16 k-points): from 21 s (3 steps) to 38 s (4 steps) on 16 vCPUs, summing to 83 s.", "r²SCAN single point, 5 runs (56 atoms): from 27 s (16 k-points, spin-polarised) to 1.9 min (192 k-points) on 16 vCPUs, summing to 5.8 min.", "r²SCAN single point, 2 runs (7 atoms): 6 s (128 k-points) and 18 s (1,536 k-points) on 4 vCPUs (Intel Xeon).", "Together these used 2.0 vCPU-hours.", "Its runs, timed or not, include those on the perfect crystal."]}}